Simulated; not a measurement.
{"formula": "LiAu2Zn2", "space_group": "C2/m", "property": "orbital make-up of the electronic states", "method": {"name": "r²SCAN, with Löwdin's projections of the states", "program": "our DFT code", "known_error": "In our tests on 61 crystals, our DFT code and VASP agreed within 0.05 eV on a centre and 1 point on a share nine times in ten, but another choice of orbitals often changes a share by 10 to 60% of itself, and typically moves a centre by 0.1 eV, or by 0.3 for an early metal's d and 0.7 for a metal's p."}, "notes": ["Our DFT code projects the states on free atoms' orbitals, made orthogonal by Löwdin's method, and our own script averages over energy, so counts and shares are approximate.", "A shell's centre is the mean energy of the middle 80% of its filled states, over all its element's atoms, and its marks are the means around their 10% and 90% points. Its count includes its share of the bonds, so a formally empty shell has one too.", "In our tests against measurement (in arXiv:1505.05245 and arXiv:2007.11150), r²SCAN put the d states of Zn and Cd 1.6 to 3.2 eV too high.", "Energies are from the Fermi level, and states are counted down to −12 eV, or −17 for Zn 3d. A shell may have gaps between its marks, so its centre is a mean and needn't be a level. Weight in a distant band can pull a mark far out, and the centre too.", "Densities of states are of both spins, and are converged to about 5%, except beside narrow peaks and in dips. Those at the Fermi level are averaged over about 0.1 eV, so beside a steep edge they take in its tail.", "These states are calculated without spin–orbit coupling, which would split Au 5d."], "caution": "Some of these results are doubtful; see the notes after them.", "structure": {"cell": {"a": 8.743, "b": 3.922, "c": 6.136, "beta": 134.09}, "sites": [["Li", "2a", 0, 0, 0], ["Au", "4i", 0.2196, 0, 0.6407], ["Zn", "4i", 0.4111, 0, 0.2155]], "relaxed_in": "r²SCAN", "starting_structure": "a calculated one from the Alexandria database"}, "values": {"filled_shells": {"Au 5d": {"electrons_per_atom": 9.8, "centre_eV": -4.97, "lower_mark_eV": -6.7, "upper_mark_eV": -3.6}, "Zn 3d": {"electrons_per_atom": 10.0, "centre_eV": -7.69, "lower_mark_eV": -8.1, "upper_mark_eV": -6.8}}, "states_at_the_fermi_level_per_eV_per_atom": 0.25, "mean_states_per_eV_per_atom_in_ranges_from_the_fermi_level": {"−1.5 to 0 eV": 0.25, "−0.3 to 0 eV": 0.25, "0 to 0.3 eV": 0.25, "0 to 1.5 eV": 0.22}, "shares_at_the_fermi_level_percent": {"Au 5d": 9, "Zn 3d": 1, "the rest": 90}, "states_at_the_fermi_level_per_eV_per_atom_of_its_element": {"Au 5d": 0.054, "Zn 3d": 0.005}}, "ground_state": {"method": "r²SCAN", "program": "our DFT code", "energy_above_hull_meV_per_atom": 4, "magnetic_order": "none"}, "notes_on_the_results": {"notes": ["Within 1.5 eV of the Fermi level the density of states, per eV and atom and averaged over about 0.1 eV, is highest (0.26) at −0.75 eV. Within 1.5 eV of the Fermi level it is lowest (0.18) at +0.85 eV.", "The rest of the states lies in shells that aren't named, such as most elements' outer s, or in no orbital, as between the atoms. At the Fermi level it is so large that the named shells are a poor description. Most metals' empty p shells aren't projected on, so their neighbours' counts and shares take in part of that weight."]}, "run_times": {"this_property": ["Our DFT code, r²SCAN single point with density of states (5 atoms, 11×11×11 k-mesh, 20×20×20 k-mesh for the density of states): 28 s on 16 vCPUs (Intel Xeon)."]}}